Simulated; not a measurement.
{"formula": "Cu4O(SeO3)3", "space_group": "P-1", "property": "magnetic ground state among collinear orders", "method": {"name": "r²SCAN", "program": "dft", "known_error": "On insulators without a U in our tests, it told rightly whether a magnet has a net moment or is an antiferromagnet in 124 of 135, missed measured ordered moments by 0.4 μB on average, and gave an order to 9 of 22 that really have none. Its competing phases and elements may have used one too. Put on one zero, their energies agreed within 0.13 meV per atom in nine of ten, but about one magnetic run in fifty ended in another state."}, "notes": ["The moments are spins alone, and a site's is that within a sphere whose radius is about 0.4 of its atom's shortest bond.", "A label such as Cu1 counts that element's sites, in the structure's order."], "caution": "Some of these results are doubtful; see the notes after them.", "structure": {"cell": {"a": 8.012, "b": 8.182, "c": 8.357, "alpha": 77.81, "beta": 65.6, "gamma": 81.49}, "sites": [["Cu", "2i", 0.0162, 0.3718, 0.1737], ["Cu", "2i", 0.1067, 0.1622, 0.4807], ["Cu", "2i", 0.1799, 0.5493, 0.3901], ["Cu", "2i", 0.4119, 0.4441, 0.7324], ["Se", "2i", 0.1025, 0.2081, 0.8315], ["Se", "2i", 0.3362, 0.8125, 0.5294], ["Se", "2i", 0.4464, 0.2808, 0.1175], ["O", "2i", 0.0171, 0.6424, 0.0421], ["O", "2i", 0.0298, 0.3853, 0.3956], ["O", "2i", 0.0379, 0.7926, 0.2741], ["O", "2i", 0.1296, 0.9215, 0.5729], ["O", "2i", 0.2602, 0.6542, 0.7115], ["O", "2i", 0.2774, 0.3191, 0.6622], ["O", "2i", 0.2842, 0.3321, 0.0296], ["O", "2i", 0.3497, 0.1322, 0.2927], ["O", "2i", 0.3576, 0.7063, 0.3631], ["O", "2i", 0.4111, 0.4577, 0.2181]], "relaxed_in": "r²SCAN", "starting_structure": "a calculated one from the Materials Project"}, "values": {"magnetic_order": "antiferromagnetic", "kind_of_order_is_decided_in_this_method": true, "net_moment_μB_per_formula_unit": 0.0, "site_moments_μB": {"Cu1": [0.66, -0.66], "Cu2": [0.65, -0.65], "Cu3": [0.64, -0.64], "Cu4": [0.65, -0.65], "O1": [0.06, -0.06], "O2": [0.22, -0.22], "O3": [0.06, -0.06], "O4": [0.06, -0.06], "O6": [0.07, -0.07], "O7": [0.04, -0.04], "O8": [0.05, -0.05]}, "list_of_orders": [{"order": "spins opposed in none of the Cu3–Cu3 pairs at 2.82 Å, all of the Cu3–Cu4 pairs at 2.96 Å, none of the Cu1–Cu2 pairs at 3.06 Å and all of the Cu2–Cu2 pairs at 3.26 Å", "energy_meV_per_magnetic_atom": -11.6}, {"order": "the ground state's order (spins opposed in all of the Cu3–Cu3 pairs at 2.82 Å, all of the Cu3–Cu4 pairs at 2.96 Å, none of the Cu1–Cu2 pairs at 3.06 Å and none of the Cu2–Cu2 pairs at 3.26 Å)", "energy_meV_per_magnetic_atom": -11.4}, {"order": "spins opposed in none of the Cu3–Cu3 pairs at 2.82 Å, all of the Cu3–Cu4 pairs at 2.96 Å, none of the Cu1–Cu2 pairs at 3.06 Å and none of the Cu2–Cu2 pairs at 3.26 Å", "energy_meV_per_magnetic_atom": -10.8}, {"order": "parallel spins", "energy_meV_per_magnetic_atom": 0}]}, "ground_state": {"method": "r²SCAN", "program": "dft", "energy_above_hull_meV_per_atom": 0}, "notes_on_the_results": {"notes": ["By their coarse meshes of k-points, the list's energies can be several meV off.", "Spins are opposed in all of the Cu3–Cu3 pairs at 2.83 Å and in all of the Cu3–Cu4 pairs at 3.00 Å.", "This is the lowest state found from 52 collinear starts. The list's distances and energies, per Cu, are from rougher runs with fewer k-points, on the structure relaxed from parallel spins. With the two compared states relaxed and with the full k-points, this state lies 13.5 meV per Cu below parallel spins. The order that is lowest in the list ends 0.5 meV per Cu above this one. The list leaves out further states, from −10.0 up.", "Without a U, the gap in r²SCAN of a compound with moments on an open d shell can be several times too narrow."]}}